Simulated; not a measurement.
{"formula": "Ba3Cu3Sc4O12", "space_group": "I4/mcm", "property": "magnetic ground state among collinear orders", "method": {"name": "r²SCAN+U (U = 3 eV on Cu)", "program": "dft", "known_error": "It can choose the wrong order, or give one to a crystal that really has none, and on three antiferromagnets of divalent Cu in our tests, r²SCAN with a U made the strongest coupling 1.3 to 1.9 times the measured one. Its competing phases and elements may have used one too. Put on one zero, their energies agreed within 0.13 meV per atom in nine of ten, but about one magnetic run in fifty ended in another state."}, "notes": ["The moments are spins alone, and a site's is that within a sphere whose radius is about 0.4 of its atom's shortest bond.", "A label such as Cu1 counts that element's sites, in the structure's order.", "In our tests on ten oxides and oxychlorides of divalent Cu, the gap in r²SCAN with a U missed measured ones by 0.4 eV on average, and was from 1.0 too narrow to 0.4 too wide."], "caution": "Some of these results are doubtful; see the notes after them.", "values": {"magnetic_order": "ferromagnetic", "kind_of_order_is_decided_in_this_method": false, "net_moment_μB_per_formula_unit": 3.0, "magnetisation_T": 0.12, "site_moments_μB": {"Cu1": 0.62, "Cu2": 0.61, "O2": 0.1, "O3": 0.18}, "list_of_orders": [{"order": "spins opposed in none of the Cu1–Cu2 pairs at 2.74 Å, none of the Cu1–Cu1 pairs at 4.19 Å and all of the Cu2–Cu2 pairs at 6.45 Å", "energy_meV_per_magnetic_atom": -0.4}, {"order": "parallel spins", "energy_meV_per_magnetic_atom": 0}, {"order": "spins opposed in 1/4 of the Cu1–Cu2 pairs at 2.74 Å, half of the Cu1–Cu1 pairs at 4.19 Å and half of the Cu2–Cu2 pairs at 6.45 Å", "energy_meV_per_magnetic_atom": 3.2}, {"order": "spins opposed in all of the Cu1–Cu2 pairs at 2.74 Å, none of the Cu1–Cu1 pairs at 4.19 Å and all of the Cu2–Cu2 pairs at 6.45 Å", "energy_meV_per_magnetic_atom": 14.6}]}, "structure": {"cell": {"a": 11.918, "c": 8.382}, "sites": [["Ba", "4c", 0, 0, 0], ["Ba", "8h", 0.2228, 0.7228, 0], ["Cu", "4b", 0, 0.5, 0.25], ["Cu", "8h", 0.3953, 0.8953, 0], ["Sc", "16j", 0.2415, 0, 0.25], ["O", "16i", 0.1277, 0.1277, 0.25], ["O", "16k", 0.002, 0.2638, 0], ["O", "16l", 0.1157, 0.6157, 0.2687]], "relaxed_in": "r²SCAN+U (U = 3 eV on Cu)", "starting_structure": "a calculated one from the Materials Project"}, "measured": ["The measured magnetic order is antiferromagnetic, k = (0, 1, 0), at 2 K, by neutron diffraction, on a powder (Koteswararao et al., arXiv:1203.0826, 2012).", "A real order can be non-collinear, or repeat over a longer distance than any of the few arrangements that are calculated."], "ground_state": {"method": "r²SCAN+U", "program": "dft", "energy_above_hull_meV_per_atom": 0}, "notes_on_the_results": {"notes": ["By their coarse meshes of k-points, the list's energies can be several meV off.", "The magnetic order is undecided, since the lowest states are too close to rank with confidence. One of them has opposed spins and no net moment, and the values are for another.", "No state is clearly lower than this one, of those found from 16 collinear starts. The list's distances and energies, per Cu, are from rougher runs with fewer k-points, on the structure relaxed from parallel spins. With the full k-points, and relaxed only where that promised a gain, the best other state lies 0.4 meV per Cu lower. That is so slight that parallel spins are shown by convention. The gap depends on the order: in r²SCAN+U and on the same k-points, another state, with opposed spins and no net moment, has a gap that is 0.20 eV wider. The list leaves out further states, from +3.6 up.", "The electrons with a U may settle in several states, and this is the lowest that a search found in this cell."]}}